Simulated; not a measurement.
{"formula": "BaMg5Ag2", "space_group": "Immm", "property": "Bader charges", "method": {"name": "r²SCAN, with Bader's analysis of the density", "program": "our DFT code", "known_error": "In our tests on over 100 crystals, our DFT code's and VASP's mean charges of an element differed by 0.01 e in the median, and by about 0.3 e at most, in perchlorates, where our DFT code's match a calculation with all the electrons."}, "notes": ["A Bader charge is not an oxidation state: in a salt it's usually smaller, and in an alloy it also counts how the atoms share the space.", "Our own script averages the atoms' charges, and gives any maximum of the density on a bond between two like atoms of a non-metal or metalloid to those atoms.", "Electrons between the atoms, as in an electride, count as an atom's unless the density has a maximum there."], "values": {"mean_charges_e": {"Ba": 1.18, "Mg": 1.0, "Ag": -3.08}, "mean_basin_volumes_Å3": {"Ba": 30.9, "Mg": 14.3, "Ag": 51.3}}, "structure": {"cell": {"a": 4.48, "b": 8.414, "c": 10.876}, "sites": [["Ba", "2a", 0, 0, 0], ["Mg", "2d", 0.5, 0, 0.5], ["Mg", "8l", 0, 0.1846, 0.341], ["Ag", "4j", 0.5, 0, 0.2513]], "relaxed_in": "r²SCAN", "starting_structure": "a calculated one from the Alexandria database"}, "ground_state": {"method": "r²SCAN", "program": "our DFT code", "energy_above_hull_meV_per_atom": 25, "magnetic_order": "none"}, "run_times": {"this_property": ["Our DFT code, r²SCAN single point with Bader charges (8 atoms, 540 k-points): 30 s on 4 vCPUs (AMD EPYC)."]}}